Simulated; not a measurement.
{"formula": "SrAuZn2In", "space_group": "I4mm", "property": "optical response and colour of a metal", "method": {"name": "r²SCAN", "program": "dft", "known_error": "In our tests on 21 metals, its reflectance near 633 nm missed the measured one by 4 percentage points in the median, but by 19 to 28 in copper, TiN and AuAl₂, and in an earlier test by 38 in VN."}, "notes": ["The spectrum is that of independent particles, without local fields or spin–orbit coupling. The free electrons' damping isn't calculated, but taken as 0.1 eV. The transitions between bands are smeared by 0.1 eV, and their lifetimes, which would smooth peaks and dips, are left out.", "A reflectance is a flat surface's at normal incidence, and the colour is that of its mirror reflection in daylight. They and ε are means over polarisations. The film is free-standing and has that mean ε, and the sunlight is AM1.5G. The sphere is far smaller than the wavelength, and a value for a range is a mean over photon energy. The dip is the lowest clear local minimum from 390 to 750 nm, and its place is only rough.", "r²SCAN puts the filled d bands of Au too high, so any transitions from them begin too low, in a true metal by some tenths of an eV.", "The lowest plasmon is taken as the first energy at which ε₁ rises through zero with an ε₂ under 2, or under 5 if that zero is sharp. The strongest peak of energy loss can lie far higher. Over 8 eV ε₁ often grazes zero, so the plasmon can be many eV wide, and another zero could have counted. Its energy hasn't been tested against measurement."], "structure": {"cell": {"a": 4.542, "c": 11.024}, "sites": [["Sr", "2a", 0, 0, 0], ["Au", "2a", 0, 0, 0.3789], ["Zn", "4b", 0, 0.5, 0.2616], ["In", "2a", 0, 0, 0.6274]], "relaxed_in": "r²SCAN", "starting_structure": "a calculated one from the Open Quantum Materials Database"}, "values": {"unscreened_plasma_energy_of_free_electrons_eV": 5.6, "least_unscreened_plasma_energy_over_polarisations_eV": 5.26, "polarisation_of_plasmon_and_onset": "none, as they are those of the mean ε", "lowest_plasmon_eV": 10.43, "interband_onset_eV": null, "reflectance_percent": {"450 nm": 66, "550 nm": 68, "633 nm": 70, "650 nm": 69}, "permittivity_at_633_nm": {"ε1": -15, "ε2": 22}, "dip_in_reflectance": {"wavelength_nm": 700, "reflectance_percent": 66}, "interband_ε2": {"0.5 eV": 35, "0.75 eV": 18, "1 eV": 31, "1.25 eV": 37, "1.5 eV": 25, "2 eV": 20, "3 eV": 6.7, "5 eV": 4.4}, "plasmonic_quality_−ε1/ε2_at_633_nm": 0.67, "colour_CIELAB": {"L*": 87, "a*": 1, "b*": 3, "C*": 3}, "sunlight_absorbed_by_an_opaque_piece_percent": 32, "daylight_through_a_10_nm_film_percent": 26, "width_of_hyperbolic_range_eV": 0.0, "absorption_of_a_small_sphere_in_water_um2_per_um3": {"400 to 700 nm": 21, "700 to 1350 nm": 4.5}, "mean_interband_ε2_from_800_to_2500_nm": 28}, "ground_state": {"method": "r²SCAN", "program": "dft", "energy_above_hull_meV_per_atom": 68, "magnetic_order": "none"}, "notes_on_the_results": {"notes": ["The free electrons' plasma energy is 5.60 eV (5.8 across c and 5.3 along c). With the transitions between bands, the lowest plasmon lies at 10.43 eV, where the mean ε₁ rises through zero and ε₂, with the free electrons' part, is 0.95.", "Up to 8 eV, the mean ε₂ of the transitions between bands has a local peak of 39 at 1.2 eV. It is already over 1 at 0.3 eV, the lowest energy that is looked at, so no onset is given. A clear window, in which it stays under 1 just above the plasmon, is looked for only where the plasmon lies under 5 eV.", "At 633 nm, depending on the polarisation, it reflects 68% across c and 75% along c, a contrast of 7 points.", "The absorption of a small sphere of it in water has no strong, clear peak between 0.5 and 5 eV, but rises to 112 μm² per μm³ by 5 eV. The sphere's plasmon needs ε₁ near −3.5 and a small ε₂.", "From 0.92 eV to 1.07 eV, ε₁ is negative for one polarisation and positive for another. But to count as hyperbolic it has to be larger in size than ε₂ in both, and no such range is 0.05 eV wide. Within that stretch it comes nearest at 1.00 eV, where ε is −7.1 + 29i across c and 8.5 + 43i along c."]}, "run_times": {"this_property": ["r²SCAN single point with independent-particle optics (5 atoms, 512 k-points, 73 bands, k·p interpolation between the k-points): 1.8 min on 4 vCPUs (Intel Xeon)."]}}